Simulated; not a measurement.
{"formula": "BC20BrF14", "space_group": "P-1", "property": "orbital make-up of the electronic states", "method": {"name": "r²SCAN+rVV10, with Löwdin's projections of the states", "program": "our DFT code", "known_error": "In our tests on 61 crystals, our DFT code and VASP agreed within 0.05 eV on a centre and 1 point on a share nine times in ten, but another choice of orbitals often changes a share by 10 to 60% of itself, and typically moves a centre by 0.1 eV, or by 0.3 for an early metal's d and 0.7 for a metal's p."}, "notes": ["Our DFT code projects the states on free atoms' orbitals, made orthogonal by Löwdin's method, and our own script averages over energy, so counts and shares are approximate.", "A shell's centre is the mean energy of the middle 80% of its filled states, over all its element's atoms, and its marks are the means around their 10% and 90% points. Its count includes its share of the bonds, so a formally empty shell has one too.", "Energies are from the valence-band top, and states are counted down to −12 eV. A shell may have gaps between its marks, so its centre is a mean and needn't be a level. Weight in a distant band can pull a mark far out, and the centre too.", "The shares of the highest filled and the lowest empty state are means over any states that are degenerate with them. Those within 0.3 eV can differ, since a flatter band nearby can outweigh that state.", "The rest of the states lies in shells that aren't named, such as most elements' outer s, or in no orbital, as between the atoms.", "These states are calculated without spin–orbit coupling, which would split Br 4p."], "caution": "Some of these results are doubtful; see the notes after them.", "structure": {"cell": {"a": 8.938, "b": 9.943, "c": 10.822, "alpha": 70.92, "beta": 79.24, "gamma": 86.48}, "sites": [["B", "2i", 0.1985, 0.1803, 0.0783], ["C", "2i", 0.0369, 0.7509, 0.9912], ["C", "2i", 0.0504, 0.8272, 0.5789], ["C", "2i", 0.0595, 0.7736, 0.8469], ["C", "2i", 0.0799, 0.1881, 0.2004], ["C", "2i", 0.0821, 0.1601, 0.3328], ["C", "2i", 0.1098, 0.2216, 0.9599], ["C", "2i", 0.1522, 0.3734, 0.7207], ["C", "2i", 0.1595, 0.7063, 0.0685], ["C", "2i", 0.1706, 0.2449, 0.8195], ["C", "2i", 0.1865, 0.7951, 0.6247], ["C", "2i", 0.1914, 0.7703, 0.7593], ["C", "2i", 0.1929, 0.7809, 0.1491], ["C", "2i", 0.2155, 0.3974, 0.5885], ["C", "2i", 0.2464, 0.5852, 0.0676], ["C", "2i", 0.2549, 0.1404, 0.7769], ["C", "2i", 0.301, 0.2918, 0.5503], ["C", "2i", 0.31, 0.7405, 0.2213], ["C", "2i", 0.3195, 0.1613, 0.6452], ["C", "2i", 0.3618, 0.541, 0.1411], ["C", "2i", 0.3941, 0.6196, 0.2176], ["Br", "2i", 0.4081, 0.1377, 0.0721], ["F", "2i", 0.0448, 0.8473, 0.4518], ["F", "2i", 0.077, 0.4814, 0.7527], ["F", "2i", 0.1139, 0.8978, 0.1551], ["F", "2i", 0.1979, 0.5235, 0.4979], ["F", "2i", 0.208, 0.1171, 0.3842], ["F", "2i", 0.2161, 0.506, -0.0034], ["F", "2i", 0.2707, 0.0121, 0.8652], ["F", "2i", 0.3139, 0.7851, 0.5437], ["F", "2i", 0.3276, 0.743, 0.7946], ["F", "2i", 0.3446, 0.8172, 0.2919], ["F", "2i", 0.365, 0.3163, 0.4242], ["F", "2i", 0.3973, 0.0577, 0.6095], ["F", "2i", 0.4424, 0.4253, 0.1378], ["F", "2i", 0.4925, 0.419, 0.7146]], "relaxed_in": "r²SCAN+rVV10", "starting_structure": "a measured one from the Crystallography Open Database"}, "values": {"filled_shells": {"B 2p": {"electrons_per_atom": 1.6, "centre_eV": -3.87, "lower_mark_eV": -7.8, "upper_mark_eV": -1.9}, "C 2p": {"electrons_per_atom": 2.4, "centre_eV": -5.69, "lower_mark_eV": -10.3, "upper_mark_eV": -0.7}, "Br 4p": {"electrons_per_atom": 5.1, "centre_eV": -2.38, "lower_mark_eV": -5.2, "upper_mark_eV": -1.0}, "F 2p": {"electrons_per_atom": 5.2, "centre_eV": -6.34, "lower_mark_eV": -9.5, "upper_mark_eV": -3.5}}, "shares_within_0.3_eV_of_the_valence_band_top_percent": {"C 2p": 86, "F 2p": 11, "B 2p": 1, "the rest": 1}, "shares_within_0.3_eV_of_the_conduction_band_bottom_percent": {"C 2p": 63, "B 2p": 23, "Br 4p": 6, "F 2p": 5, "the rest": 3}, "shares_of_the_highest_filled_state_percent": {"C 2p": 86, "F 2p": 12, "B 2p": 1, "the rest": 2}, "shares_of_the_lowest_empty_state_percent": {"C 2p": 63, "B 2p": 24, "Br 4p": 6, "F 2p": 4, "the rest": 3}}, "ground_state": {"method": "r²SCAN+rVV10", "program": "our DFT code", "energy_above_hull_meV_per_atom": 418, "magnetic_order": "none"}, "notes_on_the_results": {"notes": ["What a shell has below the lowest energy that is counted, as in the 2s bands of N, O and F, is left out, so its count can be short. That limit may run through a band here, so the marks and centres of C 2p may depend on it.", "The remaining notes are on the crystal's structure and ground state.", "Its volume ends 5% smaller than in the measured structure from which it began. The calculation leaves out thermal and zero-point expansion.", "In our tests on crystals of molecules, so narrow a gap in r²SCAN+rVV10 was typically 25 to 40% narrower than HSE06's, which may itself be too narrow."]}, "run_times": {"this_property": ["Our DFT code, r²SCAN+rVV10 single point with density of states (72 atoms, 3×3×3 k-mesh, 252-point k-mesh for the density of states): 11 min on 16 vCPUs (Intel Xeon)."]}}